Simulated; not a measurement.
{"material": "amorphous Ge₄₄Sb₅Te₂₈Se₂₃", "family": "selector and phase-change alloys", "design": {"base": "Ge", "second": "Se", "second_percent": 23, "third": "Te", "third_percent": 28, "fourth": "Sb", "fourth_percent": 5}, "nominal_atomic_percent": {"Ge": 44.0, "Sb": 5.0, "Se": 23.0, "Te": 28.0}, "method": "One cell of this glass, which learned potentials quenched from the melt and DFT then relaxed. One cell's values scatter about the glass's. The melts were cooled under a load, which was chosen to bring six trial glasses near their measured densities. So fast a quench leaves more disorder than a real glass has, and the composition may really crystallise or unmix. VASP then calculated the cells in r²SCAN+rVV10 at one k-point, without spin. A cell counts as relaxed if no force is over 0.15 eV/Å. A learned potential proposes how the ions follow a strain or a field, and directions in which it slides are pinned. That can leave one cell's modulus a fifth too high. The moduli are Voigt's averages, an upper bound. Neighbours are counted within 0.4 Å of the sum of their covalent radii but not across four-membered rings, and their means are over the atoms. The mean bond length averages each kind of bond's median. The formation energy is from the elements' crystals and molecules, whose runs had their own cutoff and k-meshes, with no correction. The electrons' responses are plain r²SCAN's. The spectrum is of independent electrons on a finer mesh, with the empty bands raised by HSE06's shift. Tauc's line is fitted where α is 100,000 to 400,000 per cm. The index is at 1550 nm, from that spectrum alone. The index leaves out the defects' absorption, below the Tauc gap or under 0.25 eV in r²SCAN. A nearly gapless cell's index can be a fifth from the others'.", "check_against_measurements": {"summary": "Against measurements on chalcogenide films and glasses, this method's mean error, and its root-mean-square error in a change, were: density 3% low and 4% (32 cases, and 1 with no value); Young's modulus 14% low and 20% (32 cases); index 7% high and 11% (18 cases); dielectric constant κ 4% high and 24% (8 cases, and 2 with no value); Tauc gap 22% low and 29% (27 cases). Over amorphous materials of all sorts, they were 1% high and 2% for 50 bond lengths, and 1% high and 13% for 53 coordination numbers. Between like materials the Tauc gap did no better than predicting no change. There were too few cases to judge dielectric constant κ. No formation energy or thermal conductivity was compared.", "properties": {"density": {"bar": "met", "least_change_taken_as_resolved": "10%"}, "Young's modulus": {"bar": "missed, with an error in a change of 20%, against a bar of 13% and 44% for predicting no change", "least_change_taken_as_resolved": "22%"}, "refractive index": {"bar": "missed, with an error in a change of 11%, against a bar of 3.5% and 22% for predicting no change", "least_change_taken_as_resolved": "13%"}, "mean bond length": {"bar": "missed, with an error in a change of 2.7% among films, against a bar of 2% and 22% for predicting no change", "least_change_taken_as_resolved": "4%"}, "mean coordination number": {"bar": "missed, with an error in a change of 13% (15% among films), against a bar of 10% and 69% for predicting no change", "least_change_taken_as_resolved": "17%"}}, "failed": {"Tauc gap, between like materials": "an error in a change of 29%, against a bar of 9% and 24% for predicting no change"}}, "atoms_in_the_cell": {"Ge": 44, "Sb": 6, "Se": 23, "Te": 28}, "density_g_per_cm3": 5.364, "youngs_modulus_gpa": 30.998, "mean_coordination": 2.931, "mean_bond_length_angstrom": 2.653, "formation_energy_ev_per_atom": -0.016, "static_dielectric_constant": 30.471, "refractive_index": 4.521, "tauc_gap_ev": 0.564, "bulk_modulus_gpa": 22.705, "shear_modulus_gpa": 12.18, "electronic_dielectric_constant": 16.585, "hse06_gap_between_levels_at_gamma_ev": 0.755, "failures": [], "structure_from_the_learned_potential": {"cubic_cell_side_angstrom": 14.265, "positions_angstrom": {"Ge": [[0.014, 2.711, 9.925], [10.688, 3.798, 4.217], [11.413, 9.809, 5.607], [0.823, 11.649, 0.79], [5.018, 11.847, 2.51], [6.616, 10.101, 6.473], [10.869, 0.913, 7.947], [2.445, 0.011, 7.135], [12.771, 8.338, 11.874], [3.325, 1.05, 4.826], [4.788, 8.936, 11.733], [9.84, 10.711, 12.334], [3.92, 12.694, 4.636], [8.104, 13.473, 9.564], [10.537, 5.049, 11.673], [2.809, 6.836, 9.853], [0.746, 8.845, 13.194], [13.732, 0.698, 1.12], [2.296, 7.117, 5.908], [8.992, 3.751, 7.404], [9.657, 4.312, 0.725], [12.08, 11.069, 7.828], [7.801, 9.763, 8.76], [5.4, 3.961, 6.529], [3.383, 1.602, 1.962], [4.783, 3.238, 12.887], [10.482, 0.264, 4.055], [13.793, 1.357, 5.695], [10.971, 9.877, 1.874], [0.159, 4.012, 13.346], [6.547, 0.452, 7.523], [13.136, 12.303, 3.753], [4.153, 11.635, 8.714], [3.006, 0.012, 14.196], [0.521, 11.973, 8.879], [12.229, 1.674, 11.125], [6.976, 4.27, 3.182], [8.977, 8.459, 11.206], [9.775, 13.054, 11.439], [1.251, 7.198, 2.405], [7.907, 1.671, 11.238], [3.057, 4.83, 6.786], [4.39, 8.491, 3.758], [10.338, 7.391, 2.812]], "Sb": [[3.12, 5.548, 1.437], [6.531, 5.615, 10.841], [6.226, 9.476, 2.123], [7.948, 8.98, 4.413], [12.974, 6.486, 8.118], [6.674, 13.04, 13.742]], "Se": [[0.524, 0.208, 8.615], [12.128, 13.289, 5.707], [0.714, 13.676, 13.494], [9.762, 10.843, 3.996], [13.318, 9.947, 4.117], [5.58, 1.893, 5.265], [10.703, 7.359, 12.878], [6.893, 7.68, 12.594], [4.888, 7.976, 9.401], [4.547, 8.896, 6.13], [8.973, 2.728, 2.638], [5.205, 2.914, 1.031], [4.279, 6.036, 3.738], [7.352, 3.742, 12.638], [12.076, 13.558, 11.006], [4.278, 14.182, 8.751], [1.44, 2.462, 12.047], [10.081, 2.416, 10.099], [2.253, 9.303, 3.024], [6.365, 13.761, 1.948], [13.867, 7.687, 0.759], [9.099, 1.427, 6.264], [12.309, 1.971, 3.629]], "Te": [[13.182, 5.302, 10.752], [12.404, 10.748, 12.875], [1.788, 3.294, 5.088], [11.656, 8.757, 9.373], [8.043, 6.373, 1.786], [1.982, 11.711, 6.536], [1.17, 13.279, 3.086], [1.084, 8.113, 8.283], [10.68, 7.258, 5.541], [6.516, 11.45, 10.493], [2.359, 11.382, 10.711], [6.547, 3.115, 8.754], [0.076, 6.288, 4.594], [7.43, 5.411, 5.721], [1.241, 3.286, 1.615], [12.1, 2.389, 13.695], [2.789, 4.289, 9.319], [9.411, 11.784, 7.857], [3.557, 11.668, 0.248], [2.721, 6.968, 12.471], [9.025, 0.406, 13.459], [11.822, 5.285, 2.151], [6.486, 12.588, 5.574], [11.743, 13.01, 1.65], [8.724, 10.679, 0.432], [12.449, 3.049, 7.296], [4.759, 0.54, 12.247], [9.036, 6.103, 9.566]]}}, "structure_relaxed_by_dft": {"cubic_cell_side_angstrom": 14.234, "positions_angstrom": {"Ge": [[0.144, 2.667, 9.987], [10.633, 3.748, 4.266], [11.294, 9.89, 5.696], [0.631, 11.806, 0.805], [4.909, 12.022, 2.641], [6.563, 10.203, 6.431], [10.879, 0.888, 7.981], [2.04, 13.858, 6.975], [12.682, 8.314, 11.81], [3.91, 1.068, 4.219], [4.777, 8.973, 11.73], [9.731, 10.745, 12.318], [3.911, 12.747, 4.901], [7.971, 13.256, 9.388], [10.409, 5.029, 11.583], [2.849, 6.727, 9.819], [0.716, 8.86, 12.997], [13.684, 0.83, 1.202], [2.284, 7.083, 5.858], [8.959, 3.928, 7.512], [9.752, 4.45, 0.698], [12.322, 10.933, 8.02], [7.798, 9.677, 8.643], [5.496, 4.015, 6.337], [3.407, 1.705, 1.785], [4.78, 3.351, 12.8], [10.276, 0.209, 4.26], [13.624, 1.102, 5.694], [11.378, 9.665, 2.08], [0.112, 4.16, 13.474], [6.42, 0.307, 7.546], [13.086, 12.329, 3.735], [3.962, 11.367, 8.605], [3.038, 0.074, 14.096], [0.321, 11.792, 9.264], [12.201, 1.697, 11.1], [7.072, 4.409, 3.116], [8.936, 8.492, 11.233], [9.639, 13.078, 11.356], [1.178, 7.209, 2.332], [7.816, 1.674, 11.194], [3.103, 4.72, 6.604], [4.35, 8.519, 3.687], [10.674, 7.309, 2.942]], "Sb": [[3.112, 5.578, 1.35], [6.428, 5.64, 10.848], [6.184, 9.667, 2.148], [7.851, 8.982, 4.4], [12.915, 6.283, 8.051], [6.75, 12.897, 13.769]], "Se": [[0.433, 14.221, 8.853], [12.03, 13.157, 5.761], [0.705, 13.836, 13.492], [9.715, 10.771, 3.913], [13.159, 9.899, 3.981], [5.98, 2.186, 4.779], [10.662, 7.326, 12.854], [6.885, 7.621, 12.616], [4.876, 7.977, 9.402], [4.463, 9.013, 6.05], [8.962, 2.79, 2.525], [5.186, 3.106, 1.051], [4.309, 6.055, 3.629], [7.398, 3.751, 12.593], [11.927, 13.578, 10.858], [4.127, 13.94, 8.506], [1.498, 2.703, 12.161], [10.055, 2.437, 10.072], [2.251, 9.288, 2.841], [6.309, 13.86, 1.905], [13.746, 7.889, 0.761], [9.158, 1.394, 6.247], [12.205, 1.852, 3.709]], "Te": [[13.11, 5.22, 10.706], [12.338, 10.748, 12.705], [2.098, 2.435, 5.674], [11.597, 8.594, 9.319], [8.35, 6.625, 1.834], [1.393, 11.149, 6.863], [1.198, 13.267, 3.181], [1.074, 7.961, 8.31], [10.57, 7.286, 5.636], [6.373, 11.306, 10.414], [2.422, 11.192, 10.853], [6.497, 3.226, 8.633], [0.068, 6.284, 4.549], [7.519, 5.559, 5.673], [1.285, 3.366, 1.821], [12.061, 2.438, 13.693], [2.893, 4.201, 9.186], [9.501, 11.662, 7.822], [3.509, 11.739, 0.325], [2.647, 6.884, 12.431], [8.963, 0.459, 13.384], [11.969, 5.137, 2.212], [6.649, 12.699, 5.483], [11.895, 12.948, 1.474], [8.767, 11.005, 0.51], [12.501, 2.995, 7.279], [4.676, 0.679, 12.146], [8.936, 6.095, 9.47]]}}, "run_times": ["melt and quench on a learned NEP in LAMMPS, and an anneal on PET-MAD-S 1.6, 6 runs (99 to 101 atoms): 930 to 1,014 s each on 4 vCPUs (AMD EPYC).", "r²SCAN+rVV10 relaxation in VASP, 6 runs (99 to 101 atoms): 534 to 1,205 s each on 16 vCPUs (AMD EPYC, Intel Xeon).", "r²SCAN response to a field in VASP, 3 runs (99 to 101 atoms): 1,442 to 3,630 s each on 16 vCPUs (AMD EPYC, Intel Xeon).", "r²SCAN+rVV10 force constants in VASP, 3 runs (99 to 101 atoms): 473 to 564 s each on 16 vCPUs (AMD EPYC, Intel Xeon).", "r²SCAN+rVV10 elastic constants in VASP, 6 runs (99 to 101 atoms): 706 to 1,185 s each on 16 vCPUs (AMD EPYC, Intel Xeon).", "HSE06 levels in VASP, 4 runs (99 to 101 atoms): 168 to 199 s each on 16 vCPUs (AMD EPYC, Intel Xeon).", "r²SCAN optical spectrum in VASP, 4 runs (99 to 101 atoms): 345 to 624 s each on 16 vCPUs (AMD EPYC, Intel Xeon).", "r²SCAN response to a field in VASP, with no result: 77 s on 16 vCPUs (Intel Xeon)."]}